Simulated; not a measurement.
{"fragment": "Ru(cymene)(chd)", "formula": "RuC16H22", "abbreviations": {"cymene": "p-cymene, C10H14", "chd": "1,3-cyclohexadiene, C6H8"}, "face": "Ru(10-11)", "about": "Part of a network of reactions for the thermal atomic layer deposition of Ru on itself. The slab was cut from the crystal at rev-vdW-DF2's lattice (a = 2.711, c = 4.276 Å), and is 6.5 Å thick, with its lowest 50% of atoms held. In rev-vdW-DF2 its surface energy is 10% above that of the lowest face that was tried, (0001). In rev-vdW-DF2's tests of this slab with Cl, CO and an adatom, a finer k-mesh than the energies' moved an energy of adsorption by up to 0.02 eV (1.0%), a wider cell (where the site was the same) by 0.008 eV (0.4%), and more held layers by 0.09 eV (4.8%), where the percentages are of those energies' mean size.", "method": "Plane-wave PAW DFT. rev-vdW-DF2 made the structures and vibrations, from starts that learned potentials proposed, and r²SCAN+rVV10, optB88-vdW and RPBE are single points on those structures. optB88-vdW is close kin to rev-vdW-DF2, so their agreement shows little, and RPBE has no dispersion, so it binds large fragments too weakly. A star marks what is adsorbed. Each fragment is alone in its cell on a clean face, where a film that grows is crowded and rough. Energies are electronic, with no zero-point energy unless they say so. The slab is Ru96, with its lowest 48 atoms held, in a cell of 1.59 nm² by 27.5 Å, with a dipole correction. Its k-mesh is 2×2 shifted for structures and 2×2 shifted for energies, which are extrapolated from a Gaussian smearing of 0.2 eV. Each energy had a search for lower electronic states. rev-vdW-DF2's also tested for a magnet, and the other methods have spin only where it found one. Free molecules and solids were relaxed in rev-vdW-DF2 too, in cells and meshes of their own, and each method has one cutoff for them and the slab. Atoms count as bonded within 1.22 times the sum of their covalent radii plus 0.1 Å, and hollows of different stacking aren't told apart. Wavenumbers are with the slab held still, so by the reduced mass the stretch of a bond to one of its atoms is too low, by up to about half where that atom is much the lighter.", "search": "The learned potential PET-MAD relaxed 112 starts, which were made by bringing the free molecule down onto the face, so a form that lies behind a barrier isn't among them. It then tried 96 changes to the lowest. Another learned potential relaxed 144 more starts. DFT relaxed 4 of the proposed structures. Its metal stayed off the slab. ", "known_errors": ["Against 9 binding energies of H, O and small molecules on Ru, Rh and Ir, derived from measurements, the mean absolute error was 0.33 eV (29% of the mean size) in rev-vdW-DF2, 0.49 (43%) in r²SCAN+rVV10, 0.33 (29%) in optB88-vdW and 0.29 (25%) in RPBE. In rev-vdW-DF2, all of them were too strong. RPBE's error is mostly that of NH₃ and two alkanes, which it binds too weakly or not at all. In rev-vdW-DF2, 7 differences between them of over 0.2 eV (0.61 on average) were 25% off, and 100% had the right sign. So rev-vdW-DF2 missed our pass mark (0.2 eV and 25%, with differences under 50% off and 85% right in sign). Trends between faces are barely tested. No measured case had a halogen, a precursor or a large ligand, or was on Mo or a compound.", "In all 26 whole reactions that were checked against tabulated enthalpies (of metal halides, carbonyls and RuO₄), all four methods put the way from the gaseous precursor to the film too far uphill, by a mean 1.6 to 1.9 eV a molecule (47% to 57% of the mean size). Their spread doesn't show this error, and how it's shared among the steps is unknown.", "A random 75 early fragments were searched again, about three times as hard and from another seed. In rev-vdW-DF2 that found a state over 0.1 eV lower (3% of a mean formation energy) in 6 of them, by at most 0.8 eV. The larger ones among them had had about 50 to 65 starts on PET-MAD, where later ones have 112."], "adsorption_energy_eV": {"reaction": "Ru(cymene)(chd)(g) → Ru(cymene)(chd)*", "rev-vdW-DF2": -1.99, "r²SCAN+rVV10": -2.5, "optB88-vdW": -1.94, "RPBE": 0.81, "range": "3.31 eV, 183% of their mean size (0.56 eV without RPBE)", "signs": "differ, but only by RPBE's"}, "formation_energy_eV": {"reaction": "Ru(solid) + 16 CH4(g) → Ru(cymene)(chd)* + 21 H2(g)", "rev-vdW-DF2": 13.89, "r²SCAN+rVV10": 15.37, "optB88-vdW": 13.89, "RPBE": 19.15, "range": "5.26 eV, 34% of their mean size (1.48 eV without RPBE)", "signs": "agree"}, "desorption": {"about": "Whole, by detailed balance with an ideal gas, assuming that every collision sticks with no barrier, on 15 sites a nm². It may react sooner. The adsorbate's atoms vibrate harmonically on a rigid slab, with imaginary modes and those under 50 cm⁻¹ raised to that, which understates the entropy of what is loosely bound.", "°C": [200, 300, 400], "rev-vdW-DF2_zero_point_change_on_adsorbing_eV": -0.14, "free_energy_of_adsorption_at_10_Pa_eV": {"rev-vdW-DF2": [-0.62, -0.32, -0.02], "r²SCAN+rVV10": [-1.13, -0.83, -0.53], "optB88-vdW": [-0.57, -0.26, 0.03]}, "log10_rate_constant_per_s": {"rev-vdW-DF2": [-2.9, 0.8, 3.4], "r²SCAN+rVV10": [-8.4, -3.7, -0.4], "optB88-vdW": [-2.4, 1.3, 3.8], "range": [6.0, 5.0, 4.2]}, "unbound_at_this_structure_or_too_weakly_bound_for_a_rate_in": ["RPBE"]}, "in_rev-vdW-DF2": {"bonded": "C to 1 Ru (×4); H to 1 Ru", "bonds_to_the_slab_Å": {"C6–Ru(s)": [2.2], "C9–Ru(s)": [2.28], "H13–Ru(s)": [1.99], "C22–Ru(s)": [2.29], "C24–Ru(s)": [2.34]}, "own_bonds_Å": {"Ru1–C6": 2.29, "C2–C6": 1.51, "Ru1–C7": 2.3, "C6–C7": 1.46, "Ru1–C9": 2.35, "C7–C9": 1.46, "Ru1–C11": 2.13, "C9–C11": 1.47, "C11–C12": 1.51, "C12–H13": 1.15, "C12–C14": 1.53, "C12–C18": 1.52, "Ru1–C22": 2.27, "C11–C22": 1.47, "Ru1–C24": 2.34, "C6–C24": 1.47, "C22–C24": 1.48, "Ru1–C26": 2.13, "Ru1–C28": 2.12, "C26–C28": 1.43, "Ru1–C30": 2.13, "C28–C30": 1.44, "C30–C32": 1.52, "C32–C35": 1.54, "Ru1–C38": 2.17, "C26–C38": 1.43, "C35–C38": 1.52}, "bader_charge_e": -0.13, "bader_charges_e": {"Ru1": 0.65, "C2": 0.02, "C6": -0.16, "C7": -0.16, "C9": -0.16, "C11": -0.07, "C12": 0.06, "C14": 0.03, "C18": 0.02, "C22": -0.21, "C24": -0.16, "C26": -0.1, "C28": -0.11, "C30": -0.1, "C32": 0.06, "C35": 0.06, "C38": -0.11}, "work_function_eV": {"clean": 5.2, "with_it": 3.97}, "d_band_centre_of_the_bonded_atoms_when_clean_eV": -1.38, "largest_move_of_a_slab_atom_Å": 0.12, "wavenumbers_cm-1": "32 41 52 66 68 91 97 100 128 139 159 171 187 198 207 228 237 273 275 317 329 342 361 376 392 407 415 438 452 463 486 516 554 555 571 616 632 715 762 778 781 814 830 834 844 845 852 863 877 887 907 914 933 944 977 983 995 1006 1007 1022 1043 1051 1079 1091 1096 1123 1129 1151 1159 1201 1217 1218 1240 1248 1255 1274 1296 1310 1316 1332 1340 1360 1372 1376 1381 1382 1409 1415 1418 1419 1438 1439 1447 1448 1455 2386 2597 2859 2898 2911 2942 2944 2954 2964 2970 2999 3004 3017 3018 3020 3025 3026 3028 3065 3075 3076 3083", "poses_and_their_eV_above_it_on_the_structures_mesh": [["C to 1 Ru (×4); H to 1 Ru", 0.0], ["C to 1 Ru (×5)", 0.02], ["C to 1 Ru (×4); H to 1 Ru; C to 2 Ru (×2)", 0.42]], "structure_Å": "Ru1 0.00 0.00 3.97; C2 -0.89 -2.77 2.68; H3 -1.76 -3.13 2.05; H4 -0.09 -3.52 2.64; H5 -1.30 -2.74 3.70; C6 -0.39 -1.42 2.21; C7 -1.31 -0.29 2.10; H8 -2.39 -0.48 2.20; C9 -0.86 1.10 2.07; H10 -1.63 1.85 2.29; C11 0.53 1.41 2.46; C12 0.96 2.84 2.70; H13 0.97 3.39 1.69; C14 -0.03 3.67 3.52; H15 0.30 4.72 3.53; H16 -1.05 3.66 3.09; H17 -0.08 3.31 4.56; C18 2.38 2.98 3.23; H19 2.50 2.45 4.19; H20 3.12 2.56 2.52; H21 2.63 4.04 3.37; C22 1.50 0.33 2.30; H23 2.52 0.47 2.65; C24 1.04 -1.07 2.16; H25 1.77 -1.84 2.40; C26 -0.77 0.83 5.77; H27 -1.25 1.81 5.79; C28 0.65 0.70 5.86; H29 1.30 1.58 5.97; C30 1.14 -0.63 5.65; H31 2.23 -0.74 5.51; C32 0.46 -1.82 6.30; H33 0.84 -1.96 7.33; H34 0.75 -2.74 5.75; C35 -1.07 -1.65 6.29; H36 -1.47 -1.57 7.32; H37 -1.56 -2.53 5.85; C38 -1.46 -0.40 5.52; H39 -2.52 -0.31 5.25; Ru(s) 0.10 -1.57 0.07; Ru(s) -0.79 0.99 -0.20; Ru(s) 1.00 3.08 -0.28; Ru(s) 1.89 0.56 0.06"}, "run_times": ["a search for a fragment's poses with the learned potential PET-MAD (135 atoms): 1,591 s on 16 vCPUs (AMD EPYC).", "relaxations with a learned potential, and not DFT (135 atoms): 43 s on one shared H100.", "rev-vdW-DF2 relaxation of a slab, 5 runs (96 to 135 atoms): 107 to 3,215 s each on 16 vCPUs (AMD EPYC, Intel Xeon).", "rev-vdW-DF2 single point on a slab, with a search for lower electronic states, 4 runs (96 to 135 atoms): 41 to 919 s each on 16 vCPUs (AMD EPYC, Intel Xeon).", "r²SCAN+rVV10 single point on a slab, with a search for lower electronic states, 2 runs (96 to 135 atoms): 284 to 424 s each on 16 vCPUs (AMD EPYC).", "optB88-vdW single point on a slab, with a search for lower electronic states, 2 runs (96 to 135 atoms): 58 to 71 s each on 16 vCPUs (AMD EPYC, Intel Xeon).", "RPBE single point on a slab, with a search for lower electronic states, 2 runs (96 to 135 atoms): 48 to 153 s each on 16 vCPUs (AMD EPYC, Intel Xeon).", "rev-vdW-DF2 force constants of an adsorbate by finite differences in the DFT code, 7 runs (135 atoms): 1,200 to 4,618 s each on 16 vCPUs (AMD EPYC, Intel Xeon)."]}